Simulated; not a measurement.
{"formula": "BaCaPdSi3", "space_group": "Fmmm", "property": "electric field gradients and quadrupole couplings", "method": {"name": "r²SCAN", "program": "our DFT code", "known_error": "In our tests on 74 crystals, 83 quadrupole couplings of various elements lay typically 10% from the measured ones, and within 25% four times in five, though small ones can be far off."}, "notes": ["The gradients are for atoms at rest. Vzz is the tensor's principal value of largest size. A coupling is the size of eQVzz/h, for the isotope's tabulated quadrupole moment Q (Stone, IAEA, INDC(NDS)-0833, 2021). A site's number counts its element's sites in the structure's order.", "The gradient at Pd is what is left of large parts that cancel. In our repeats of gradients over 0.3 × 10²¹ V/m² that passed our other checks, our DFT code's and VASP's sizes differed by over a quarter at 3 of 36 sites of Pd and 12 of 55 of Pt."], "caution": "Some of these results are doubtful; see the notes after them.", "structure": {"cell": {"a": 8.39, "b": 9.445, "c": 14.274}, "sites": [["Ba", "8h", 0, 0.2465, 0], ["Ca", "8f", 0.25, 0.25, 0.25], ["Pd", "8i", 0, 0, 0.1687], ["Si", "8i", 0, 0, 0.3325], ["Si", "16n", 0.2468, 0, 0.4127]], "relaxed_in": "r²SCAN", "starting_structure": "a calculated one from the Open Quantum Materials Database"}, "values": {"sites": {"Ba": {"Vzz_1e21_V_per_m2": -6.24, "asymmetry": 0.25, "Vzz_axis": "along b", "isotope": "137Ba", "quadrupole_coupling_size_MHz": 35.6, "highest_NQR_line_MHz": 18.0}, "Ca": {"Vzz_1e21_V_per_m2": -1.23, "asymmetry": 0.08, "isotope": "43Ca", "quadrupole_coupling_size_MHz": 1.21, "highest_NQR_line_MHz": 0.26}, "Pd": {"Vzz_1e21_V_per_m2": 12.8, "asymmetry": 0.29, "isotope": "105Pd", "quadrupole_coupling_size_MHz": 204, "highest_NQR_line_MHz": 60.3}, "Si1": {"Vzz_1e21_V_per_m2": -2.61, "asymmetry": 0.64}, "Si2": {"Vzz_1e21_V_per_m2": -2.3, "asymmetry": 0.97}}}, "ground_state": {"method": "r²SCAN", "program": "our DFT code", "energy_above_hull_meV_per_atom": 40, "magnetic_order": "none"}, "notes_on_the_results": {"notes": ["At Ca, Pd, Si1 and Si2, a coarser mesh of k-points may change the gradient by up to a quarter, or by 0.04 × 10²¹ V/m² where it is small.", "Where the asymmetry is near 1, Vzz's sign and axis say little."]}, "run_times": {"this_property": ["Our DFT code, r²SCAN single point with electric field gradients, 2 runs (12 atoms): 8 s (360 k-points) and 13 s (720 k-points) on 16 vCPUs (AMD EPYC)."]}}